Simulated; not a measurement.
{"formula": "Cu2ZnGeS4", "space_group": "I-42m", "property": "core-level shift in X-ray photoemission", "of": {"line": "Cu 2p", "reference": "copper, in space group 225"}, "method": {"name": "r²SCAN without spin–orbit coupling, with a core electron taken out of one atom in a supercell of 64 atoms, and the valence electrons relaxed (ΔSCF). Our own script subtracts the reference crystal's result", "program": "VASP 6.6.1, with our DFT code and pydefect 0.10.1 for a charged supercell's images", "known_error": "In our tests on 31 lines of mostly covalent crystals with a gap and no oxygen or halogen, it missed the measured shifts by 0.3 eV on average, usually too high, and by about 0.9 in diamond, AlN and ZnS, while in ionic oxides most shifts were about 1 eV too high."}, "notes": ["The hole leaves the supercell charged. The screening part includes a correction of +0.24 eV for its periodic images, with the electrons' permittivity of 7.8 to 8.7 that our DFT code gives in r²SCAN.", "Counted from the valence band's top, as the known error's measurements of such crystals are too, a shift tells as much of that top as of the atom's charge. Counted from the Fermi level, as most spectra are, the line would lie higher by up to that top's real distance from the conduction band. The top is r²SCAN's, whose error differs between kinds of state, so a small shift between two crystals with unlike tops may be the functional's.", "A positive shift is a higher binding energy than the reference's. The initial-state part is from the level's depth in the ground state, and the screening part is positive where the hole is screened less well than in the reference. Satellites, vibrations and surfaces are left out.", "The level's depth is from the crystal's own cell, and the screening part from two runs of the supercell with the same settings, with the hole and without. There the hole's atom is a species of its own, and the others may have softer PAW files.", "The reference was calculated at its measured structure.", "The remaining notes are on the crystal's structure and ground state.", "r²SCAN puts Cu's and Ag's filled d levels too high, so such a compound's gap is typically 0.6 to 1.1 eV too narrow, and can close."], "values": {"binding_energy_from_the_valence_band_top_eV": 932.43, "binding_energy_shift_eV": -0.27, "initial_state_part_eV": -1.19, "screening_part_eV": 0.92, "counted_from": "the valence band's top", "reference_counted_from": "the Fermi level"}, "structure": {"cell": {"a": 5.28, "c": 10.627}, "sites": [["Cu", "4d", 0, 0.5, 0.25], ["Zn", "2a", 0, 0, 0], ["Ge", "2b", 0, 0, 0.5], ["S", "8i", 0.2422, 0.2422, 0.3731]], "relaxed_in": "r²SCAN", "starting_structure": "a calculated one from the Materials Project"}, "ground_state": {"method": "r²SCAN", "program": "our DFT code", "energy_above_hull_meV_per_atom": 0, "magnetic_order": "none"}, "run_times": {"this_property": ["Our DFT code, r²SCAN DFPT permittivity and Born charges with their ground state (8 atoms, 245 k-points, 245-point k-mesh for the density and further k-points of its own for the field's response): 31 s on 16 vCPUs (AMD EPYC).", "pydefect, image-charge correction: 2 s on 4 vCPUs (AMD EPYC).", "Its runs, timed or not, include those on its reference."]}}